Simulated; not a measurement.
{"step": "H2* → 2 H*", "covered_by": "CH2CHCH2*, 3 in the cell, or 2.9 a nm²", "face": "Ir(111)", "about": "Part of a network of reactions for the thermal atomic layer deposition of Ir on itself. The slab was cut from the crystal at rev-vdW-DF2's lattice (a = 3.859 Å), and is 11.1 Å thick, with its lowest 67% of atoms held. In rev-vdW-DF2's tests of this slab with Cl, CO and an adatom, a finer k-mesh than the energies' moved an energy of adsorption by up to 0.02 eV (1.0%), a wider cell (where the site was the same) by 0.05 eV (2.3%), and more held layers by 0.06 eV (2.9%), where the percentages are of those energies' mean size.", "method": "Plane-wave PAW DFT in our DFT code. rev-vdW-DF2 made the structures and vibrations, from starts that learned potentials proposed, and r²SCAN+rVV10, optB88-vdW and RPBE are single points on those structures. optB88-vdW is close kin to rev-vdW-DF2, so their agreement shows little. RPBE has no dispersion, so it binds large fragments too weakly, to the slab and to each other. A star marks what is adsorbed. Energies are electronic, with no zero-point energy unless they say so. PET-MAD ran with D3 dispersion. The slab is Ir96, with its lowest 64 atoms held, in a cell of 1.03 nm² by 27.5 Å, with a dipole correction. Its k-mesh is 2×2 shifted for structures and 3×3 shifted for energies, which are extrapolated from a Gaussian smearing of 0.2 eV. Each energy had a search for lower electronic states. rev-vdW-DF2's also tested for a magnet, and the other methods have spin only where it found one. In a bond or a structure the slab's atoms are marked (s) and the layer's (l), and z is from the slab's highest atom under the layer alone. Atoms count as bonded within 1.22 times the sum of their covalent radii plus 0.1 Å, and hollows of different stacking aren't told apart. Wavenumbers are with the slab held still, so by the reduced mass the stretch of a bond to one of its atoms is too low, by up to about half where that atom is much the lighter. The layer is held still too, so the stretch of a heavy atom's bond to one of its light atoms can be several times too low. The layer's copies are spectators, and whatever the equation names is added to them. Every structure has that same count, which stay whole on the slab but are arranged anew, and its energy is taken against the layer alone, as its own search arranged it, which needn't be the lowest way. What is added can squeeze the spectators into the rest of a small cell, which can cost more than on a wide face at this coverage. Only a metal atom that is added, bare or in a complex, may bond to spectators, and not if one of its ligands is their like. Any other bond to one counts as another species, and so as another step. Whether such a layer would form, or last at a process's temperature, isn't tested here. Each reactant and product is at its lowest found, in a cell of its own with the whole layer. But H2* was sought by landing the free molecule, so a lower form may lie behind a barrier. A path may pass through such a form, and the values still count from the given one.", "the_layer_alone_in_rev-vdW-DF2": {"copies_by_their_bonds": {"C to 1 Ir (×3)": 3}}, "search": "The learned potential PET-MAD began 18 scans and 40 guesses with the bonds half made, tried tops in 96 further arrangements of the spectators, and refined the lowest. DFT tried 3 of its lowest paths, and a lower one may exist. Moves between sites, of the spectators too, are taken to be faster than the step.", "known_errors": ["Against 15 barriers of small molecules on Ru, Rh, Ir and NiAl, derived from measurements (three are those of functionals that match molecular beams, one of them RPBE), the mean absolute error was 0.41 eV (46% of the mean size) in rev-vdW-DF2, 0.50 (55%) in r²SCAN+rVV10, 0.35 (39%) in optB88-vdW and 0.16 (18%) in RPBE. On average rev-vdW-DF2 put the 7 from the gas 0.56 eV (77%) too low, the 5 splittings on the surface 0.29 eV (31%) too low and the 3 recombinations 0.28 eV (22%) too high. In rev-vdW-DF2, 29 differences between them of over 0.2 eV (0.87 on average) were 58% off, and 86% had the right sign. So rev-vdW-DF2 missed our pass mark (0.2 eV and 25%, with differences under 50% off and 85% right in sign). RPBE met it. Trends between faces are barely tested. No measured case had a halogen, a precursor or a large ligand, or was on Mo or a silicide.", "That check is of clean faces. Among spectators only two values were checked, water's binding among O on Ru and CO's barrier to burning among O on Rh (with 0.44 of a layer, against the measured 0.5), and the mean absolute error was 0.18 eV (20% of the mean size) in rev-vdW-DF2, 0.33 (37%) in r²SCAN+rVV10, 0.18 (21%) in optB88-vdW and 0.27 (30%) in RPBE. These are too few for a pass.", "A lower arrangement may exist. A fragment that is no step's reactant has seldom had such a start.", "Of 161 random states and tops on covered faces, a search twice as long from another seed found one lower by over 0.1 eV for 29 (18%), by 1.12 eV at most, and only a higher one for 25. It found one for 1 of the 2 that had none.", "In 14 random cases with no spin in the narrower cells, VASP's r²SCAN+rVV10 gave the saddles' heights over their two ends within 0.008 eV of this program's on average (1.0% of their mean size), and 0.04 eV at worst."], "outcome": "The top is a saddle that was converged on DFT's forces, with a negative curvature along its mode. DFT relaxations from its two sides gave the structures before and after it. Those could stop at 0.05 eV/Å, so either may be a shelf and no true minimum. The saddle's mode hardly changes the reacting H–H distance, so it's mainly another motion, such as a turn, a slide or an approach to the slab.", "top_above_the_reactants_eV": {"covered": {"rev-vdW-DF2": 0.14, "r²SCAN+rVV10": 0.08, "optB88-vdW": 0.15, "RPBE": 0.24, "range": "0.16 eV, 105% of their mean size (0.07 eV without RPBE)"}, "clean": {"rev-vdW-DF2": 0.06, "r²SCAN+rVV10": 0.0, "optB88-vdW": 0.07, "RPBE": 0.16}}, "top_above_the_free_molecule_eV": {"covered": {"rev-vdW-DF2": 0.05, "r²SCAN+rVV10": -0.03, "optB88-vdW": 0.05, "RPBE": 0.32, "range": "0.35 eV, 311% of their mean size (0.08 eV without RPBE)", "signs": "too near zero to tell"}, "clean": {"rev-vdW-DF2": 0.01, "r²SCAN+rVV10": -0.06, "optB88-vdW": 0.01, "RPBE": 0.18}}, "top_above_the_products_eV": {"covered": {"rev-vdW-DF2": 1.09, "r²SCAN+rVV10": 1.31, "optB88-vdW": 0.99, "RPBE": 0.85, "range": "0.46 eV, 43% of their mean size (0.32 eV without RPBE)"}, "clean": {"rev-vdW-DF2": 1.01, "r²SCAN+rVV10": 1.19, "optB88-vdW": 0.95, "RPBE": 0.93}}, "reaction_energy_eV": {"covered": {"rev-vdW-DF2": -0.95, "r²SCAN+rVV10": -1.23, "optB88-vdW": -0.84, "RPBE": -0.6, "range": "0.63 eV, 70% of their mean size (0.39 eV without RPBE)", "signs": "agree"}, "clean": {"rev-vdW-DF2": -0.96, "r²SCAN+rVV10": -1.18, "optB88-vdW": -0.88, "RPBE": -0.77}}, "rise_of_the_top_from_the_clean_face_eV": {"rev-vdW-DF2": 0.04, "r²SCAN+rVV10": 0.03, "optB88-vdW": 0.04, "RPBE": 0.13, "range": "0.10 eV, of values near zero (0.01 eV without RPBE)", "signs": "too near zero to tell"}, "rates": {"about": "By transition-state theory, at kT/h over the highest in free energy of the top and the two sides, with no tunnelling, diffusion or count of equivalent paths. Where two fragments meet, a constant is per site, and is to be multiplied by both coverages. The adsorbate's atoms vibrate harmonically on a rigid slab, with imaginary modes and those under 50 cm⁻¹ raised to that, which understates the entropy of what is loosely bound. They leave out the layer's own vibrations and the entropy of its arrangements.", "°C": [200, 300, 400], "forward": {"rev-vdW-DF2_zero_point_change_to_the_top_eV": -0.02, "rev-vdW-DF2_prefactor_over_the_top_at_300_°C_per_s": "4.7e+12", "log10_rate_constant_per_s": {"rev-vdW-DF2": [11.4, 11.7, 11.8], "r²SCAN+rVV10": [12.0, 12.1, 12.2], "optB88-vdW": [11.3, 11.5, 11.7], "RPBE": [10.3, 10.7, 11.0], "range": [1.7, 1.4, 1.2], "range_without_RPBE": [0.7, 0.6, 0.5]}}, "backward": {"rev-vdW-DF2_zero_point_change_to_the_top_eV": -0.08, "rev-vdW-DF2_prefactor_over_the_top_at_300_°C_per_s": "1.1e+14", "log10_rate_constant_per_s": {"rev-vdW-DF2": [3.1, 5.1, 6.6], "r²SCAN+rVV10": [0.7, 3.2, 4.9], "optB88-vdW": [4.1, 6.0, 7.3], "RPBE": [5.7, 7.3, 8.4], "range": [5.0, 4.1, 3.5], "range_without_RPBE": [3.4, 2.8, 2.4]}}, "from_the_gas": {"about": "Of an ideal gas that is trapped at every collision, and then either leaves or takes this step, on 15 sites a nm². It assumes a free way to where the path begins, which may be a ready hole in the layer, so the real chance may be orders of magnitude lower.", "collisions_per_site_and_s_at_10_Pa": [57000.0, 52000.0, 48000.0], "log10_chance_per_collision_if_the_way_in_is_free": {"rev-vdW-DF2": [-1.4, -1.2, -1.0], "r²SCAN+rVV10": [-0.7, -0.6, -0.6], "optB88-vdW": [-1.5, -1.2, -1.1], "RPBE": [-4.3, -3.5, -3.0], "range": [3.6, 2.9, 2.4], "range_without_RPBE": [0.8, 0.6, 0.5]}}}, "in_rev-vdW-DF2": {"apart": {"H2*": "it lies clear of the slab", "H*": "H to 1 Ir"}, "along_the_path": {"before": {"eV_against_the_top_on_the_structures_mesh": -0.14, "parting_H1–H2_Å": 0.76, "bonded": "it lies clear of the slab"}, "top": {"eV_against_the_top_on_the_structures_mesh": 0.0, "parting_H1–H2_Å": 0.77, "bonded": "no bond to the slab"}, "after": {"eV_against_the_top_on_the_structures_mesh": -0.74, "parting_H1–H2_Å": 1.89, "bonded": "H to 2 Ir; H to 1 Ir"}}, "at_the_top": {"bonds_to_the_slab_Å": "none, and the nearest contact is 2.26 Å", "own_bonds_Å": {"H1–H2": 0.77}, "bader_charge_e": 0.01, "bader_charges_e": {"H1": 0.01, "H2": -0.0}, "work_function_eV": {"the_layer_alone": 4.14, "with_it": 4.09}, "wavenumbers_cm-1": "377i 92 200 351 374 3975", "to_the_nearest_spectators_Å": ["H2–H(l) 2.28", "H1–H(l) 2.44", "H1–H(l) 2.53"], "structure_Å": "H1 0.00 0.00 2.18; H2 -0.52 0.55 2.02; H(l) -0.84 2.77 2.44; H(l) 2.20 1.03 2.42; H(l) -2.07 -1.43 2.42"}}, "notes": ["On the clean face, the saddle's mode hardly changes the reacting H–H distance, so it's mainly another motion, such as a turn, a slide or an approach to the slab."], "doubts": ["Some of these results are doubtful; see the notes after them."], "notes_on_the_results": {"doubts": ["The clean face's top has a second imaginary mode, of 129i cm⁻¹, so a lower structure may lie near."]}, "run_times": ["a search for a fragment's layers with the learned potential PET-MAD (152 atoms): 3,305 s on 16 vCPUs (AMD EPYC).", "anneals by molecular dynamics, and relaxations with a learned potential, and not DFT (120 atoms): 92 s on one shared H100.", "relaxations with a learned potential, and not DFT (120 atoms): 2 s on one shared H100.", "rev-vdW-DF2 relaxation of a slab in our DFT code, 5 runs (120 atoms): 122 to 184 s each on 16 vCPUs (AMD EPYC).", "rev-vdW-DF2 single point on a slab in our DFT code, with a search for lower electronic states, 4 runs (120 to 122 atoms): 62 to 595 s each on 16 vCPUs (AMD EPYC).", "a search for a fragment's poses with the learned potential PET-MAD (98 atoms): 132 s on 16 vCPUs (AMD EPYC).", "a search for a step's saddles with the learned potential PET-MAD, 2 runs (98 to 122 atoms): 1,114 to 1,966 s each on 16 vCPUs (AMD EPYC).", "a search for a fragment's poses among spectators with the learned potential PET-MAD (122 atoms): 461 s on 16 vCPUs (AMD EPYC).", "rev-vdW-DF2 search for a saddle and its ends in our DFT code, with the learned potential PET-MAD choosing the steps (122 atoms): 2,458 s on 16 vCPUs (Intel Xeon).", "r²SCAN+rVV10 single point on a slab in our DFT code, with a search for lower electronic states, 2 runs (120 to 122 atoms): 332 to 561 s each on 16 vCPUs (AMD EPYC, Intel Xeon).", "optB88-vdW single point on a slab in our DFT code, with a search for lower electronic states, 2 runs (120 to 122 atoms): 81 to 144 s each on 16 vCPUs (AMD EPYC).", "RPBE single point on a slab in our DFT code, with a search for lower electronic states, 2 runs (120 to 122 atoms): 93 to 95 s each on 16 vCPUs (AMD EPYC, Intel Xeon).", "rev-vdW-DF2 force constants of an adsorbate by finite differences in our DFT code (122 atoms): 277 s on 16 vCPUs (AMD EPYC)."]}